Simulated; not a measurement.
{"material": "P6₃/m Si₃N₄(0001) on Fm-3m Ni(111)", "what": "A dielectric film's permittivity, and the inverse capacitance of its ideal interface, calculated in r²SCAN+rVV10", "check_against_measurements": "The interface capacitance from this method failed its check against measurements, so it is only an ideal, abrupt interface's and shouldn't be taken for a real device's. On six measured capacitors it did worse than guessing, being about 60 m²/F too low for two of amorphous Al₂O₃, for which sapphire stood in, and from 7 too low to 9 too high for the others. The permittivities were far better than guessing, but also missed the bars that were set beforehand: the static one through a few crystals with soft modes, and the electronic one narrowly.", "cell": {"method": "Both lattices are from r²SCAN+rVV10 in VASP, and the electrode is strained to fit the film. This is the pair's smallest fit, whose faces needn't be those that would grow. The learned potential PET-MAD, with D3's dispersion, relaxed 32 placings and chose the endings and how the two lie. The potential has no spin, so it held the electrode rigid, with stand-ins for any Fe or Co. r²SCAN+rVV10 in our DFT code then relaxed the stack to 0.01 eV/Å, within any symmetry that it nearly had, and with the electrode's last 3 Å held where that potential left it. In DFT the electrode started as a ferromagnet. It wasn't searched for unstable modes, and nothing tests whether the two would react.", "film": {"bulk_lattice_lengths_A": [7.597, 7.597, 2.903], "atoms": 105, "thickness_between_outer_atoms_A": 20.5, "plane_at_the_interface_before_relaxing": "3 Si and 4 N"}, "electrode": {"bulk_lattice_lengths_A": [3.469, 3.469, 3.469], "atoms": 45, "thickness_between_outer_atoms_A": 7.9, "plane_at_the_interface_before_relaxing": "9 Ni", "strain_in_the_plane": "+3.2% and +3.2%"}, "shortest_distance_across": "1.89 Å, from the electrode's Ni to the film's N"}, "definitions": "The permittivity is along the film's normal. For a film of thickness t, 1/C per area is t/(ε ε₀) plus this one interface's inverse capacitance, and a capacitor's other interface adds its own. t counts from where the film would begin if all its atoms had the density of its middle, and each Å by which that plane is moved into the film adds 11.29/ε m²/F. A negative value only means that the film acts thinner than t. The added oxide thickness is the same quantity in Å of SiO₂. The electrode's imperfect screening is included. A small part of that, the Fermi level's rise within its bands, was worked out from its levels outside the program. Here t counts from 1.11 Å above the electrode's highest atom. Our DFT code's own output counts t from the input's dielectric_boundary, midway between the two sides, and lacks that small part, so it prints another value.", "with_relaxed_ions": {"method": "r²SCAN+rVV10, on 4×4 k-points with 0.15 eV of Gaussian smearing. A charged sheet over the film draws in 3×10¹² electrons per cm², and the values come from a straight line through the potential's change in the film. The ions relax in its field, at 0 K, with the film free along its normal and in shear but clamped in its plane. Constant forces cancel those that the first relaxation left.", "program": "Our DFT code (PAW, 500 eV)", "known_error": "The permittivity was a median of 4% from measurements at room temperature, on 39 crystals, but four of the five measured above 30 came out 18 to 110% too high. The inverse capacitance failed its check, and in trials on about 40 stacks a thicker film, a tighter relaxation or an electrode's finer k-mesh moved it by up to 0.8 m²/F, but for one that then fell into another structure.", "moment_of_the_cell_bohr_magnetons": 33.6, "errors_from_the_lines_bend_and_any_leak_alone": {"permittivity": 0.02, "inverse_capacitance_m2_per_F": 0.04}, "static_permittivity": 7.78, "inverse_interface_capacitance_m2_per_F": -1.1, "added_oxide_thickness_A": -0.4}, "with_frozen_ions": {"method": "r²SCAN+rVV10, on 4×4 k-points with 0.15 eV of Gaussian smearing. A charged sheet over the film draws in 3×10¹² electrons per cm², and the values come from a straight line through the potential's change in the film. The ions are frozen.", "program": "Our DFT code (PAW, 500 eV)", "known_error": "The permittivity was 5% too high on average, against 36 measured crystals. This inverse capacitance wasn't compared with measurements. A k-mesh twice as fine moved it by up to 0.3 m²/F on ten electrodes. VASP repeated it within 0.5 on five of the six stacks that had a value in both codes.", "moment_of_the_cell_bohr_magnetons": 33.6, "errors_from_the_lines_bend_and_any_leak_alone": {"permittivity": 0.02, "inverse_capacitance_m2_per_F": 0.2}, "electronic_permittivity": 4.11, "inverse_interface_capacitance_m2_per_F": -2.6, "added_oxide_thickness_A": -0.9}, "bulk_crystal": {"method": "The dielectric response of the film's bulk crystal in r²SCAN+rVV10, along the film's normal, at 0 K and in a fixed cell", "program": "our DFT code", "known_error": "Against measurements, the electronic value was 5% too high on average (41 crystals). The static one was a median of 5% off (43), but up to 60% too high where a mode is soft, and over three times too high in rutile.", "pressure_at_this_lattice_GPa": 0.1, "static_permittivity": 7.77, "electronic_permittivity": 4.09}, "structure": {"about": "As relaxed above. The first 105 atoms are the film's.", "cell_in_the_plane_A": [[7.597, 0.0], [-3.799, 6.579]], "symbols": "Si Si Si N N N N Si Si Si N N N N Si Si Si N N N N Si Si Si N N N N Si Si Si N N N N Si Si Si N N N N Si Si Si N N N N Si Si Si N N N N Si Si Si N N N N Si Si Si N N N N Si Si Si N N N N Si Si Si N N N N Si Si Si N N N N Si Si Si N N N N Si Si Si N N N N Ni Ni Ni Ni Ni Ni Ni Ni Ni Ni Ni Ni Ni Ni Ni Ni Ni Ni Ni Ni Ni Ni Ni Ni Ni Ni Ni Ni Ni Ni Ni Ni Ni Ni Ni Ni Ni Ni Ni Ni Ni Ni Ni Ni Ni", "positions_A": "0.03 2.71 35.84; -1.47 5.20 35.84; 1.44 5.25 35.84; 0.00 4.39 36.30; 1.40 1.93 36.09; 4.77 4.40 36.09; 5.23 0.25 36.09; 3.98 3.91 34.69; 5.19 1.18 34.69; 2.22 1.49 34.69; 3.80 2.19 34.64; 2.35 4.56 34.59; -1.03 2.26 34.59; -1.32 6.34 34.59; -0.18 2.66 33.11; -1.41 5.41 33.11; 1.59 5.09 33.11; 0.00 4.39 33.16; 1.38 1.92 33.16; 4.77 4.42 33.16; 5.25 0.24 33.16; 4.00 3.91 31.71; 5.18 1.16 31.71; 2.21 1.51 31.71; 3.80 2.19 31.70; 2.41 4.61 31.68; -1.02 2.19 31.68; -1.40 6.36 31.68; -0.20 2.67 30.23; -1.38 5.42 30.23; 1.59 5.07 30.23; 0.00 4.39 30.23; 1.38 1.96 30.25; 4.81 4.40 30.25; 5.21 0.21 30.25; 4.01 3.91 28.79; 5.18 1.15 28.79; 2.21 1.52 28.79; 3.80 2.19 28.79; 2.42 4.61 28.78; -1.02 2.17 28.78; -1.41 6.37 28.78; -0.21 2.67 27.33; -1.38 5.43 27.33; 1.59 5.06 27.33; 0.00 4.39 27.33; 1.37 1.97 27.34; 4.82 4.40 27.34; 5.20 0.20 27.34; 4.01 3.91 25.88; 5.18 1.15 25.88; 2.21 1.52 25.88; 3.80 2.19 25.88; 2.43 4.61 25.88; -1.02 2.17 25.88; -1.41 6.37 25.88; -0.21 2.67 24.43; -1.38 5.43 24.43; 1.59 5.06 24.43; 0.00 4.39 24.43; 1.37 1.97 24.43; 4.82 4.40 24.43; 5.20 0.20 24.43; 4.01 3.91 22.98; 5.18 1.15 22.98; 2.21 1.52 22.98; 3.80 2.19 22.97; 2.43 4.61 22.98; -1.02 2.17 22.98; -1.41 6.37 22.98; -0.21 2.67 21.53; -1.38 5.42 21.53; 1.59 5.06 21.53; 0.00 4.39 21.53; 1.38 1.97 21.52; 4.81 4.40 21.52; 5.20 0.21 21.52; 4.01 3.91 20.06; 5.18 1.15 20.06; 2.21 1.51 20.06; 3.80 2.19 20.04; 2.42 4.62 20.08; -1.01 2.17 20.08; -1.41 6.37 20.08; -0.21 2.67 18.64; -1.38 5.42 18.64; 1.59 5.07 18.64; 0.00 4.39 18.61; 1.38 1.97 18.61; 4.81 4.40 18.61; 5.20 0.21 18.61; 4.03 3.91 17.13; 5.17 1.14 17.13; 2.20 1.53 17.13; 3.80 2.19 17.00; 2.42 4.54 17.22; -1.08 2.21 17.22; -1.35 6.41 17.22; -0.27 2.64 15.77; -1.38 5.49 15.77; 1.65 5.02 15.77; 0.00 4.39 15.77; 1.27 1.93 15.77; 4.84 4.51 15.77; 5.29 0.13 15.77; 5.06 2.92 6.00; 3.80 2.19 7.93; 5.07 1.46 9.90; 5.06 2.92 11.87; 3.80 2.19 13.86; -1.27 5.12 6.00; 5.06 4.39 7.93; -1.26 3.65 9.91; -1.29 5.10 11.87; 4.95 4.34 13.88; 3.80 0.73 6.00; -1.27 6.58 7.93; -0.01 5.85 9.91; 3.80 0.74 11.87; -1.27 6.55 13.78; 0.00 2.92 6.00; 6.33 2.19 7.93; 0.00 1.46 9.89; 0.02 2.91 11.87; 6.36 2.21 13.78; 1.27 5.12 6.00; 0.00 4.39 7.93; 1.27 3.66 9.91; 1.27 5.14 11.87; 0.00 4.39 13.79; 6.33 0.73 6.00; 1.27 6.58 7.93; 2.53 5.85 9.89; 6.33 0.73 11.87; 1.28 6.70 13.88; 2.53 2.92 6.00; 1.27 2.19 7.93; 2.53 1.46 9.90; 2.53 2.92 11.87; 1.37 2.12 13.88; 3.80 5.12 6.00; 2.53 4.39 7.93; 3.80 3.66 9.90; 3.80 5.12 11.87; 2.51 4.40 13.78; 1.27 0.73 6.00; 3.80 6.58 7.93; -2.53 5.85 9.89; 1.26 0.73 11.87; 3.80 6.58 13.84"}, "run_times": ["structure search with the learned potential PET-MAD and D3 (150 atoms): 490 s on 16 vCPUs (AMD EPYC).", "r²SCAN+rVV10 relaxation of the stack in our DFT code (150 atoms): 733 s on 16 vCPUs (AMD EPYC).", "r²SCAN+rVV10 gating of the stack with frozen ions in our DFT code (150 atoms): 1,079 s on 16 vCPUs (AMD EPYC).", "r²SCAN+rVV10 gating of the stack with relaxed ions in our DFT code (150 atoms): 1,069 s on 32 vCPUs (AMD EPYC).", "r²SCAN+rVV10 dielectric response of the bulk crystal in our DFT code (14 atoms): 41 s on 16 vCPUs (AMD EPYC)."]}